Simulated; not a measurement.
{"formula": "NiPdF6", "space_group": "R-3", "property": "electric field gradients and quadrupole couplings", "method": {"name": "r²SCAN+U (U = 2.4 eV on Ni)", "program": "our DFT code", "known_error": "In our tests on 74 crystals, none a known magnet or with a U, 83 quadrupole couplings lay typically 10% from the measured ones, but small ones can be far off, and in four salts with nearly degenerate d orbitals Fe's Mössbauer splittings were mostly 1.6 to 3 times too large."}, "notes": ["The gradients are for atoms at rest. Vzz is the tensor's principal value of largest size. A coupling is the size of eQVzz/h, for the isotope's tabulated quadrupole moment Q (Stone, IAEA, INDC(NDS)-0833, 2021).", "The gradient at Ni is less sure than the known error says. In our repeats of gradients over 0.3 × 10²¹ V/m² that passed our other checks, our DFT code's and VASP's sizes differed by over a quarter at 17 of 48 sites of Ni and 12 of 44 of Ir, against 4% of all others.", "The gradients are those of the magnetic state, whose order, uneven filling of the orbitals or slight distortion can give a site a gradient or an asymmetry that the structure's symmetry forbids. Where it makes a site's atoms differ, the largest is given. An NQR line leaves out the hyperfine field of that order, which would split it.", "The remaining notes are on the crystal's structure and ground state.", "In our tests on five chlorides and bromides, the gap in r²SCAN with a U was up to 1.5 eV too narrow. We have tested no fluoride, whose gap may be several eV too narrow.", "r²SCAN+U can choose the wrong magnetic order, or give one to a crystal that really has none."], "structure": {"cell": {"a": 4.897, "c": 13.542}, "sites": [["Ni", "3a", 0, 0, 0], ["Pd", "3b", 0, 0, 0.5], ["F", "18f", -0.0077, 0.3449, 0.751]], "relaxed_in": "r²SCAN+U (U = 2.4 eV on Ni)", "starting_structure": "a calculated one from the Materials Cloud three-dimensional crystals database, as copied in the data set Massive Atomic Diversity"}, "values": {"sites": {"Ni": {"Vzz_1e21_V_per_m2": -0.6, "asymmetry": 0.0, "Vzz_axis": "along c", "isotope": "61Ni", "quadrupole_coupling_size_MHz": 2.35, "highest_NQR_line_MHz": 1.18}, "Pd": {"Vzz_1e21_V_per_m2": null}, "F": {"Vzz_1e21_V_per_m2": 22.5, "asymmetry": 0.28}}}, "ground_state": {"method": "r²SCAN+U", "program": "our DFT code", "energy_above_hull_meV_per_atom": 0, "magnetic_order": "ferromagnetic"}, "notes_on_the_results": {"notes": ["In 10²¹ V/m², Vzz comes out as +0.1 (asymmetry 0.00) at Pd. That isn't given as a value, since it's what is left of large parts that cancel, on which our codes have disagreed.", "By Löwdin's projections, Ni's d orbitals hold 8.14 electrons, and dxy + dx²−y² − (dxz + dyz)/2 − dz² is 0.00, with z along the axis of Vzz. These counts move charge from anions to cations, so they compare only between sites with like neighbours, and to about 0.03 electron. A positive imbalance makes Vzz more positive, but uneven p orbitals, which aren't counted, often outweigh it."]}, "run_times": {"this_property": ["Our DFT code, r²SCAN+U single point with electric field gradients (8 atoms, 8×8×8 k-mesh, spin-polarised): 26 s on 4 vCPUs (AMD EPYC).", "Our DFT code, r²SCAN+U single point (8 atoms, 8×8×8 k-mesh, spin-polarised): 34 s on 4 vCPUs (AMD EPYC).", "Together these used 4.0 vCPU-minutes."]}}